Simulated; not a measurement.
{"formula": "Ca3PdBi3", "space_group": "C2/m", "property": "relaxed structure and formation energy", "method": {"name": "r²SCAN+rVV10", "program": "our DFT code"}, "notes": ["The values with spin–orbit coupling rest on a further run, with no atom moved. All the others leave it out. In our tests on six compounds, our DFT code and VASP differed by 0.01 eV per atom on average in the coupling's effect on the formation energy.", "The hull is built from a list of measured and predicted phases of these elements, in the same method. Most of those were relaxed by a learned potential and then loosely by DFT, which in a few left the potential's cell as it was.", "In our tests the cohesive energies of 22 transition metals missed by 0.4 eV per atom on average, and a compound carries its elements' errors in proportion.", "Without spin–orbit coupling, which lowers free atoms of Tl, Pb, Bi and Po, the cohesive energy is too high.", "The states at the Fermi level are averaged over about 0.1 eV.", "A label such as Ca1 counts that element's sites, in the structure's order.", "The formation energy is relative to fcc Ca, fcc Pd (ferromagnetic in r²SCAN+rVV10, unlike the real metal; the moments lower that metal by about 10 meV per Pd atom) and rhombohedral Bi.", "Our list of phases has no other structure of this formula, so none was compared."], "structure": {"cell": {"a": 11.872, "b": 4.543, "c": 15.258, "beta": 104.34}, "sites": [["Ca", "4i", 0.0478, 0, 0.3934], ["Ca", "4i", 0.0682, 0, 0.9127], ["Ca", "4i", 0.2484, 0, 0.2315], ["Pd", "4i", 0.2719, 0, 0.6131], ["Bi", "4i", 0.3404, 0, 0.9254], ["Bi", "4i", 0.3554, 0, 0.4467], ["Bi", "4i", 0.4647, 0, 0.7598]], "relaxed_in": "r²SCAN+rVV10", "before_relaxation": {"source": "a calculated one from the Alexandria database", "space_group": "C2/m", "cell": {"a": 12.014, "b": 4.556, "c": 15.555, "beta": 103.63}, "sites": [["Ca", "4i", 0.0463, 0, 0.3918], ["Ca", "4i", 0.0676, 0, 0.912], ["Ca", "4i", 0.2483, 0, 0.2321], ["Pd", "4i", 0.2741, 0, 0.6178], ["Bi", "4i", 0.3404, 0, 0.9277], ["Bi", "4i", 0.3523, 0, 0.4485], ["Bi", "4i", 0.4655, 0, 0.7615]]}}, "values": {"formation_energy_eV_per_atom": -0.826, "energy_above_hull_meV_per_atom": 63, "cohesive_energy_eV_per_atom": 3.5, "band_gap_eV": 0.0, "states_at_fermi_level_per_eV_per_atom": 0.37, "unenhanced_sommerfeld_coefficient_mJ_per_K2_per_mol_of_atoms": 0.87, "density_g_per_cm3": 7.11, "volume_Å3_per_atom": 28.48, "magnetic_order": "none", "formation_energy_with_spin_orbit_eV_per_atom": -0.81, "band_gap_with_spin_orbit_eV": 0.0, "states_at_fermi_level_with_spin_orbit_per_eV_per_atom": 0.38, "dimensions_of_bonding": 3, "is_polar": false, "nearest_neighbours_Å": {"Pd–Bi": 2.76, "Ca–Pd": 3.14, "Ca–Bi": 3.19}, "neighbours": {"Ca1": "4 Pd (2 at 3.14, 1 at 3.73 and 1 at 3.77 Å), 7 Bi at 3.24 to 3.54 Å and 1 Ca at 3.70 Å", "Ca2": "7 Bi at 3.19 to 3.57 Å and 2 Ca at 3.44 and 3.86 Å", "Ca3": "6 Bi at 3.21 to 3.43 Å, 2 Pd at 3.34 Å and 2 Ca at 3.83 and 3.86 Å", "Pd": "4 Bi (2 at 2.76, 1 at 2.78 and 1 at 2.94 Å) and 6 Ca at 3.14 to 3.77 Å", "Bi1": "7 Ca at 3.19 to 3.57 Å and 1 Bi at 3.23 Å", "Bi2": "3 Pd (2 at 2.76 and 1 at 2.94 Å), 6 Ca at 3.21 to 3.54 Å and 1 Bi at 3.41 Å", "Bi3": "1 Pd at 2.78 Å, 1 Bi at 3.23 Å and 7 Ca at 3.24 to 3.43 Å"}, "lowest_mixture_of_other_formulas": [{"formula": "Ca11Bi10", "space_group": "I4/mmm", "share_of_atoms": 0.556, "formation_energy_eV_per_atom": -0.98, "structure_is_from": "the Materials Project"}, {"formula": "CaPdBi", "space_group": "Pnma", "share_of_atoms": 0.365, "formation_energy_eV_per_atom": -0.823, "structure_is_from": "the Materials Project"}, {"formula": "Ca3Pd4Bi8", "space_group": "Pbam", "share_of_atoms": 0.079, "formation_energy_eV_per_atom": -0.562, "structure_is_from": "the Materials Project"}], "energy_above_that_mixture_meV_per_atom": 63}, "notes_on_the_results": {"notes": ["DFT reaches this structure both by itself and after a learned potential has taken the relaxation's first steps. No distortion of lower symmetry was looked for, except any that an order of spins or orbitals brings, so the crystal may be unstable against one.", "No moments survive from a start with parallel spins."], "on_the_method": {"known_error": "On compounds with a large volume per atom in our tests, it missed measured formation enthalpies by 0.06 eV per atom and volumes by 1.7% on average. Its competing phases and elements may have used any of our builds. Put on one zero, their energies agreed within 0.13 meV per atom in nine of ten, but about one magnetic run in fifty ended in another state."}}, "run_times": {"relaxation_and_ground_state": ["The learned potential PET-MAD, first guess at the structure, which DFT may not use (14 atoms): 17 s on 4 vCPUs (AMD EPYC).", "Our DFT code, r²SCAN+rVV10 single point, 4 runs (14 atoms): from 8 s (108 k-points, light settings) to 30 s (108 k-points, spin-polarised, light settings) on 16 vCPUs, summing to 67 s.", "Our DFT code, r²SCAN+rVV10 single point (14 atoms, 24 k-points, spin-polarised): 24 s on 4 vCPUs (AMD EPYC).", "Our DFT code, r²SCAN+rVV10 relaxation, 2 runs (14 atoms): 11 s (48 k-points, 5 steps) and 21 s (120 k-points, 7 steps) on 16 vCPUs (AMD EPYC).", "Our DFT code, r²SCAN+rVV10 single point with band energies (14 atoms, 120 k-points, bands at 168 k-points): 19 s on 16 vCPUs (AMD EPYC).", "Our DFT code, r²SCAN+rVV10 single point with density of states (14 atoms, 54 k-points, 432-point k-mesh for the density of states): 16 s on 16 vCPUs (AMD EPYC).", "Our DFT code, r²SCAN+rVV10+SOC single point with density of states (14 atoms, 54 k-points, 432-point k-mesh for the density of states): 62 s on 16 vCPUs (AMD EPYC).", "Together these used 55 vCPU-minutes."]}}